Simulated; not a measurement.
{"formula": "VSe", "space_group": "P6_3/mmc", "property": "band gap and magnetic moments under pressure", "method": {"name": "r²SCAN, from cells of slightly less and more volume with the shape and atoms relaxed, at 0 K", "program": "dft", "known_error": "In our tests of r²SCAN on nine mostly stiff crystals without moments, the gap's dE/d ln V was on average 1.0 eV from the measured one and its dE/dP 7 meV per GPa, though a soft crystal's error per GPa can be many times that, and those tests say nothing of a magnet's slopes."}, "notes": ["The remaining notes are on the crystal's structure and ground state.", "A non-collinear magnetic order, of which none was calculated, may be lower.", "r²SCAN can choose the wrong magnetic order, or give one to a crystal that really has none."], "caution": "The crystal's structure or ground state is in some doubt; see the notes after the results.", "values": {"gap_slope_with_pressure_meV_per_GPa": -19.0, "gap_slope_with_log_volume_eV": 1.58, "least_direct_gap_slope_with_log_volume_eV": 1.23, "log_moment_slope_with_log_volume": 0.36, "hydrostatic_bulk_modulus_GPa": 83.4}, "structure": {"cell": {"a": 3.75, "c": 6.048}, "sites": [["V", "2a", 0, 0, 0], ["Se", "2c", "1/3", "2/3", 0.25]], "relaxed_in": "r²SCAN", "starting_structure": "a measured one from the Crystallography Open Database"}, "ground_state": {"method": "r²SCAN", "program": "dft", "energy_above_hull_meV_per_atom": 0, "band_gap_eV": 1.32, "magnetic_order": "antiferromagnetic"}, "notes_on_the_results": {"notes": ["With 2% less and more volume (steps of 0.02 in ln V), and the shape and atoms relaxed, in the same magnetic order, the pressure changes by +1.73 and −1.60 GPa, which is a bulk modulus of 83.4 GPa. Each 1% of volume changes a by 0.37%, as a mean over directions in its plane, and c by 0.26%.", "The r²SCAN gap changes by −32 meV when squeezed and by +31 meV when stretched, so dE/d ln V is 1.58 eV and dE/dP is −19.0 meV per GPa.", "The least direct gap changes by −25 meV when squeezed and by +24 meV when stretched, so its dE/d ln V is 1.23 eV and its dE/dP is −14.8 meV per GPa.", "The integral of the spin density's size, which is 1.42 μB per atom, changes by −0.74% when squeezed and by +0.70% when stretched, so d ln m/d ln V is 0.36.", "The remaining notes are on the crystal's structure and ground state.", "Its volume ends 11% larger than in the measured structure from which it began, which is beyond the usual error.", "In its magnetic order, a distortion strains the crystal by up to 0.9% and shifts atoms by up to 0.08 Å, which is averaged out in the structure that is given.", "Without a U, the gap in r²SCAN of a compound with moments on an open d shell can be several times too narrow."]}, "run_times": {"this_property": ["r²SCAN relaxation in a fixed cell, 6 runs (16 atoms, 150 k-points, spin-polarised): from 28 s (1 step) to 98 s (3 steps) on 16 vCPUs, summing to 5.9 min.", "r²SCAN single point with band energies, 3 runs (16 atoms, 150 k-points, bands at 52 k-points, spin-polarised): 29 to 44 s each on 16 vCPUs (AMD EPYC), summing to 1.7 min.", "Together these used 2.0 vCPU-hours."]}}